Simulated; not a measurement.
{"formula": "Ag2Ni2AsO6", "space_group": "C2/m", "property": "plasma frequency and Fermi velocity", "method": {"name": "r²SCAN+U (U = 2.4 eV on Ni)", "program": "The DFT code and BoltzTraP2 26.3.1", "known_error": "In our tests on 28 metals, its plasma frequencies missed the measured ones by 13% in the median and were mostly too high, most of all in the magnets Fe and FeSn, at 1.7 and 2.6 times the measured."}, "notes": ["BoltzTraP2 interpolated the bands from 1177 irreducible k-points. The sums over the Fermi surface are at 300 K, without spin–orbit coupling. The plasma frequency is Drude's, unscreened. All electrons are taken to have one mean free path λ, which isn't calculated. Correlations that make electrons heavier are left out.", "These figures depend on the U, and this method can leave a real Mott insulator metallic.", "These are the figures of the magnetic order that is given, and can change much with that order.", "The remaining notes are on the crystal's structure and ground state.", "r²SCAN+U can choose the wrong magnetic order, or give one to a crystal that really has none."], "caution": "The crystal's structure or ground state is in some doubt; see the notes after the results.", "structure": {"cell": {"a": 5.047, "b": 8.85, "c": 5.951, "beta": 90.41}, "sites": [["Ag", "4g", 0, 0.1592, 0], ["Ni", "4h", 0, 0.3362, 0.5], ["As", "2c", 0, 0, 0.5], ["O", "4i", 0.2995, 0, 0.6684], ["O", "8j", 0.1524, 0.1544, 0.3296]], "relaxed_in": "r²SCAN+U (U = 2.4 eV on Ni)", "starting_structure": "a calculated one from the Alexandria database"}, "values": {"plasma_frequency_eV": 1.3, "rms_fermi_velocity_1e5_m_per_s": 1.63, "resistivity_times_mean_free_path_1e-16_ohm_m2": 51.9, "lowest_plasma_frequency_eV": 1.04, "highest_plasma_frequency_eV": 1.59, "resistivity_times_mean_free_path_along_best_axis_1e-16_ohm_m2": 38.4, "resistivity_times_mean_free_path_along_worst_axis_1e-16_ohm_m2": 73.8, "spin_polarisation_of_current_percent": 100}, "ground_state": {"method": "r²SCAN+U", "program": "dft", "energy_above_hull_meV_per_atom": 30, "magnetic_order": "ferromagnetic", "kind_of_order_is_decided_in_this_method": false}, "notes_on_the_results": {"notes": ["The plasma frequency is 1.59 eV at 4° from [101], 1.22 at 13° from [10−1] and 1.04 along b, with a root mean square of 1.30.", "The resistivity times λ is 38.4 × 10⁻¹⁶ Ω m² at 6° from [101], 54.7 at 3° from [10−1] and 73.8 along b, with a harmonic mean of 51.9.", "The mean plasma frequency is 1.30 eV for the majority spin and 0.00 eV for the minority spin, which add in squares. In these sums the two spins have 0.29 and 0.00 states per eV and atom. With one relaxation time, the current's spin polarisation is 100%, in favour of the majority spin.", "The remaining notes are on the crystal's structure and ground state.", "The magnetic order is undecided, since the lowest states are too close to rank with confidence.", "The ground state's Fermi level lies about 0.6 eV below a gap of about 1.3 eV, with 1 hole between them for every 11 atoms.", "The crystal comes out as a metal with its U, which suits insulators: a U favours moments, and an order of charges or orbitals that would open a gap can be missed."]}, "run_times": {"this_property": ["r²SCAN+U single point with band energies, 6 runs (11 atoms, 800 k-points, spin-polarised): from 26 s (bands at 168 k-points) to 50 s (bands at 588 k-points) on 16 vCPUs (AMD EPYC), summing to 4.3 min.", "BoltzTraP2, band interpolation and Boltzmann transport, 3 runs (11 atoms, 5 bands): from 3 s (168 irreducible k-points) to 8 s (1,177 irreducible k-points) on 4 vCPUs (AMD EPYC), summing to 14 s.", "Together these used 70 vCPU-minutes."]}}